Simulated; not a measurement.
{"formula": "C10H12CuN8O", "space_group": "P-1", "property": "electric field gradients and quadrupole couplings", "method": {"name": "r²SCAN+rVV10", "program": "dft", "known_error": "In our tests on 74 crystals, none a known magnet or with a U, 83 quadrupole couplings lay typically 10% from the measured ones, but small ones can be far off, and in four salts with nearly degenerate d orbitals Fe's Mössbauer splittings were mostly 1.6 to 3 times too large."}, "notes": ["The gradients are for atoms at rest. Vzz is the tensor's principal value of largest size. A coupling is the size of eQVzz/h, for the isotope's tabulated quadrupole moment Q (Stone, IAEA, INDC(NDS)-0833, 2021). A site's number counts its element's sites in the structure's order.", "The gradients are those of the magnetic state, whose order, uneven filling of the orbitals or slight distortion can give a site a gradient or an asymmetry that the structure's symmetry forbids. Where it makes a site's atoms differ, the largest is given. An NQR line leaves out the hyperfine field of that order, which would split it.", "Our tests had no ²H, and no ¹⁴N in a molecule. Where water or a CH₃, NH₃ or NH₄ group turns, a measured coupling is an average, and can be far smaller.", "The remaining notes are on the crystal's structure and ground state.", "r²SCAN makes azides too stable beside N₂. So an azide can seem stable though the real one would release energy by giving off N₂.", "r²SCAN binds monovalent Cu in oxides too weakly against divalent Cu and the metal, by about 0.1 eV for each Cu atom in our test against measurement. So it makes Cu₂O unstable against CuO and Cu, though the real one is stable.", "Without a U, the gap in r²SCAN+rVV10 of a compound with moments on an open d shell can be several times too narrow.", "r²SCAN+rVV10 can choose the wrong magnetic order, or give one to a crystal that really has none."], "caution": "Some of these results are doubtful; see the notes after them.", "structure": {"cell": {"a": 7.587, "b": 8.427, "c": 10.829, "alpha": 70.95, "beta": 84.2, "gamma": 73.79}, "sites": [["Cu", "2i", 0.1936, 0.2135, 0.447], ["C", "2i", 0.054, 0.6381, 0.7725], ["C", "2i", 0.0658, 0.1005, 0.1188], ["C", "2i", 0.0694, 0.753, 0.9445], ["C", "2i", 0.1367, 0.0924, 0.2344], ["C", "2i", 0.1309, 0.6204, 0.8885], ["C", "2i", 0.3002, 0.0946, 0.7217], ["C", "2i", 0.3671, 0.1008, 0.834], ["C", "2i", 0.3822, 0.3437, 0.5976], ["C", "2i", 0.4432, 0.2357, 0.8264], ["C", "2i", 0.4506, 0.3596, 0.7056], ["O", "2i", 0.2532, 0.9268, 0.5218], ["N", "2i", 0.0591, 0.711, 0.4799], ["N", "2i", 0.0775, 0.221, 0.2877], ["N", "2i", 0.0866, 0.6837, 0.3768], ["N", "2i", 0.1179, 0.6555, 0.2782], ["N", "2i", 0.3084, 0.2137, 0.6053], ["N", "2i", 0.422, 0.2534, 0.3452], ["N", "2i", 0.4299, 0.2891, 0.2285], ["N", "2i", 0.4411, 0.3235, 0.1164], ["H", "2i", 0.0957, 0.5383, 0.7252], ["H", "2i", 0.1167, -0.0082, 0.0811], ["H", "2i", 0.1247, 0.7394, 0.0371], ["H", "2i", 0.187, 0.8478, 0.5105], ["H", "2i", 0.2436, -0.018, 0.2869], ["H", "2i", 0.2363, 0.5046, 0.9353], ["H", "2i", 0.2377, -0.0067, 0.7228], ["H", "2i", 0.3688, 0.8554, 0.5668], ["H", "2i", 0.3591, 0.0003, 0.9252], ["H", "2i", 0.384, 0.4364, 0.5013], ["H", "2i", 0.4925, 0.2471, 0.9129], ["H", "2i", 0.5069, 0.4681, 0.6952]], "relaxed_in": "r²SCAN+rVV10", "starting_structure": "a measured one from the Crystallography Open Database"}, "values": {"sites": {"Cu": {"Vzz_1e21_V_per_m2": -11.3, "asymmetry": 0.64, "Vzz_axis": "towards a neighbouring O", "isotope": "63Cu", "quadrupole_coupling_size_MHz": 60.2, "highest_NQR_line_MHz": 32.1}, "C1": {"Vzz_1e21_V_per_m2": 3.15, "asymmetry": 0.92}, "C2": {"Vzz_1e21_V_per_m2": 2.86, "asymmetry": 0.13}, "C3": {"Vzz_1e21_V_per_m2": 4.02, "asymmetry": 0.03}, "C4": {"Vzz_1e21_V_per_m2": 2.96, "asymmetry": 0.89}, "C5": {"Vzz_1e21_V_per_m2": 3.29, "asymmetry": 0.09}, "C6": {"Vzz_1e21_V_per_m2": 3.09, "asymmetry": 0.89}, "C7": {"Vzz_1e21_V_per_m2": 2.97, "asymmetry": 0.1}, "C8": {"Vzz_1e21_V_per_m2": 2.95, "asymmetry": 0.88}, "C9": {"Vzz_1e21_V_per_m2": 3.98, "asymmetry": 0.01}, "C10": {"Vzz_1e21_V_per_m2": 3.15, "asymmetry": 0.08}, "O": {"Vzz_1e21_V_per_m2": -14.2, "asymmetry": 0.67, "isotope": "17O", "quadrupole_coupling_size_MHz": 8.78, "highest_NQR_line_MHz": 2.45}, "N1": {"Vzz_1e21_V_per_m2": 6.19, "asymmetry": 0.27, "isotope": "14N", "quadrupole_coupling_size_MHz": 3.06, "highest_NQR_line_MHz": 2.51}, "N2": {"Vzz_1e21_V_per_m2": -5.76, "asymmetry": 0.14, "isotope": "14N", "quadrupole_coupling_size_MHz": 2.85, "highest_NQR_line_MHz": 2.23}, "N3": {"Vzz_1e21_V_per_m2": -1.01, "asymmetry": 0.13, "isotope": "14N", "quadrupole_coupling_size_MHz": 0.5, "highest_NQR_line_MHz": 0.391}, "N4": {"Vzz_1e21_V_per_m2": -2.24, "asymmetry": 0.23, "isotope": "14N", "quadrupole_coupling_size_MHz": 1.11, "highest_NQR_line_MHz": 0.896}, "N5": {"Vzz_1e21_V_per_m2": -5.92, "asymmetry": 0.15, "isotope": "14N", "quadrupole_coupling_size_MHz": 2.93, "highest_NQR_line_MHz": 2.31}, "N6": {"Vzz_1e21_V_per_m2": 6.39, "asymmetry": 0.31, "isotope": "14N", "quadrupole_coupling_size_MHz": 3.16, "highest_NQR_line_MHz": 2.61}, "N7": {"Vzz_1e21_V_per_m2": -0.96, "asymmetry": 0.18, "isotope": "14N", "quadrupole_coupling_size_MHz": 0.476, "highest_NQR_line_MHz": 0.379}, "N8": {"Vzz_1e21_V_per_m2": -2.36, "asymmetry": 0.13, "isotope": "14N", "quadrupole_coupling_size_MHz": 1.17, "highest_NQR_line_MHz": 0.912}, "H1": {"Vzz_1e21_V_per_m2": 2.82, "asymmetry": 0.09, "isotope": "2H", "quadrupole_coupling_size_MHz": 0.195, "highest_NQR_line_MHz": 0.15}, "H2": {"Vzz_1e21_V_per_m2": 2.93, "asymmetry": 0.06, "isotope": "2H", "quadrupole_coupling_size_MHz": 0.202, "highest_NQR_line_MHz": 0.155}, "H3": {"Vzz_1e21_V_per_m2": 2.77, "asymmetry": 0.05, "isotope": "2H", "quadrupole_coupling_size_MHz": 0.191, "highest_NQR_line_MHz": 0.146}, "H4": {"Vzz_1e21_V_per_m2": 3.41, "asymmetry": 0.12, "isotope": "2H", "quadrupole_coupling_size_MHz": 0.236, "highest_NQR_line_MHz": 0.184}, "H5": {"Vzz_1e21_V_per_m2": 2.8, "asymmetry": 0.06, "isotope": "2H", "quadrupole_coupling_size_MHz": 0.193, "highest_NQR_line_MHz": 0.148}, "H6": {"Vzz_1e21_V_per_m2": 2.8, "asymmetry": 0.05, "isotope": "2H", "quadrupole_coupling_size_MHz": 0.194, "highest_NQR_line_MHz": 0.148}, "H7": {"Vzz_1e21_V_per_m2": 2.78, "asymmetry": 0.06, "isotope": "2H", "quadrupole_coupling_size_MHz": 0.192, "highest_NQR_line_MHz": 0.147}, "H8": {"Vzz_1e21_V_per_m2": 3.31, "asymmetry": 0.13, "isotope": "2H", "quadrupole_coupling_size_MHz": 0.229, "highest_NQR_line_MHz": 0.179}, "H9": {"Vzz_1e21_V_per_m2": 2.94, "asymmetry": 0.06, "isotope": "2H", "quadrupole_coupling_size_MHz": 0.203, "highest_NQR_line_MHz": 0.155}, "H10": {"Vzz_1e21_V_per_m2": 2.86, "asymmetry": 0.08, "isotope": "2H", "quadrupole_coupling_size_MHz": 0.198, "highest_NQR_line_MHz": 0.152}, "H11": {"Vzz_1e21_V_per_m2": 2.75, "asymmetry": 0.04, "isotope": "2H", "quadrupole_coupling_size_MHz": 0.19, "highest_NQR_line_MHz": 0.145}, "H12": {"Vzz_1e21_V_per_m2": 2.78, "asymmetry": 0.07, "isotope": "2H", "quadrupole_coupling_size_MHz": 0.192, "highest_NQR_line_MHz": 0.147}}}, "ground_state": {"method": "r²SCAN+rVV10", "program": "dft", "energy_above_hull_meV_per_atom": 299, "magnetic_order": "antiferromagnetic", "kind_of_order_is_decided_in_this_method": false}, "notes_on_the_results": {"notes": ["By Löwdin's projections, Cu's d orbitals hold 9.34 electrons, and dxy + dx²−y² − (dxz + dyz)/2 − dz² is −0.53, with z along the axis of Vzz. These counts move charge from anions to cations, so they compare only between sites with like neighbours, and to about 0.03 electron. A positive imbalance makes Vzz more positive, but uneven p orbitals, which aren't counted, often outweigh it.", "Where the asymmetry is near 1, Vzz's sign and axis say little.", "The remaining notes are on the crystal's structure and ground state.", "Its volume ends 7% smaller than in the measured structure from which it began. The calculation leaves out thermal and zero-point expansion.", "The magnetic order is undecided, since the lowest states are too close to rank with confidence.", "The gap depends on the order: in r²SCAN+rVV10 and on the same k-points, another state, with a net moment of 1.0 μB per formula unit, has a gap that is 0.05 eV narrower."]}, "run_times": {"this_property": ["r²SCAN+rVV10 single point with electric field gradients (64 atoms, 75 k-points, spin-polarised): 4.4 min on 16 vCPUs (Intel Xeon).", "r²SCAN+rVV10 single point (64 atoms, 75 k-points, spin-polarised): 2.4 min on 16 vCPUs (AMD EPYC).", "Together these used 1.8 vCPU-hours."]}}